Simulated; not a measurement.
{"formula": "YGe2", "space_group": "Cmmm", "property": "surface energy and work function", "of": {"face": "(0 0 1)", "terminations": ["Y2Ge5, with Y2Ge3 at 1.98 Å beneath it as cut", "Y2Ge3, with Y2Ge5 at 1.98 Å beneath it as cut"]}, "method": {"name": "r²SCAN on a slab", "program": "dft", "known_error": "In our r²SCAN tests, work functions were 0.2 eV too low on average and up to 0.7 (37 faces of 16 crystals), and five elements' mean surface energies within 21% of measurement; compounds' are untested."}, "notes": ["The surface stress is rough: in our test on one face of a metal, it went from 0.8 to 1.9 N/m with the mesh and the thickness.", "The cut breaks 24.7 Y–Ge (2.98 to 3.37 Å) and 6.2 Ge–Ge (2.51 to 2.83 Å) bonds per nm², for the two new faces together.", "The slab's two sides differ, so its energy and stress are their means, and any pair of numbers is in the order of the terminations.", "The slab is bare and stoichiometric. A learned potential (PET-OMat) chose its cut and starting positions, from which r²SCAN relaxed it, with its middle held. A reconstruction may have been missed, and no other thickness was tried."], "caution": "The crystal's structure or ground state is in some doubt; see the notes after the results.", "values": {"mean_surface_energy_J_per_m2": 1.0, "work_function_eV": [4.03, 3.62], "mean_tensile_surface_stress_averaged_over_directions_N_per_m": 1.4, "outer_atoms_move_out_from_slab_middle_A": [{"Y": -0.09, "Ge": {"least": -0.02, "greatest": 0.2}}, {"Y": -0.15, "Ge": {"least": -0.21, "greatest": 0.12}}]}, "structure": {"cell": {"a": 4.051, "b": 31.938, "c": 3.961}, "sites": [["Y", "4i", 0, 0.4299, 0], ["Y", "4j", 0, 0.3126, 0.5], ["Ge", "2a", 0, 0, 0], ["Ge", "2c", 0.5, 0, 0.5], ["Ge", "4i", 0, 0.1478, 0], ["Ge", "4i", 0, 0.2271, 0], ["Ge", "4j", 0, 0.0995, 0.5]], "relaxed_in": "r²SCAN", "starting_structure": "a calculated one from the Materials Cloud three-dimensional crystals database, as copied in the data set Massive Atomic Diversity", "slab": {"atoms": 36, "thickness_A": 11.9, "surface_cell": {"a": 4.05, "b": 16.1, "gamma": 82.8}}}, "ground_state": {"method": "r²SCAN", "program": "dft", "energy_above_hull_meV_per_atom": 75, "magnetic_order": "none"}, "notes_on_the_results": {"notes": ["The remaining notes are on the crystal's structure and ground state.", "Another structure of this formula, one built by analogy with a form of TmGe₂, in space group Cmcm, lies 42 meV per atom below the crystal."]}, "run_times": {"this_property": ["The learned potential PET-OMat, first guess at the structure, which DFT may not use (12 atoms): 9 s on 4 vCPUs (Intel Xeon).", "The learned potential PET-OMat, screening and relaxations of candidate slabs, 3 runs (at most 112 atoms): from 44 s (1 face) to 7.9 min (15 faces) on 16 vCPUs, summing to 9.8 min.", "r²SCAN relaxation in a fixed cell, 5 runs (cell with vacuum): from 42 s (12 atoms, 90 k-points, 4 steps) to 32 min (72 atoms, 20 k-points, 6 steps) on 16 vCPUs, summing to 78 min.", "r²SCAN single point, 9 runs: from 26 s (12 atoms, 196 k-points, cell with vacuum) to 17 min (72 atoms, 28 k-points, cell with vacuum) on 16 vCPUs, summing to 30 min.", "Together these used 31 vCPU-hours.", "These runs were for 5 cuts of its faces together."]}}